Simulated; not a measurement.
{"series": "NiCp(NO)* → Ni(cyclo[CCHCHCHCH])(NO)* + H* (Cp is cyclopentadienyl, C5H5) on δ-Ni₂Si(100)", "what_changes": "the layer that covers the face", "about": "These values are gathered from the members' own records, and the series may have further members that aren't given here. A pair of members is compared in the methods that have both. The methods disagree on it if two put it in opposite orders, each by more than any stated margin, and it's otherwise too close to tell if one is within that margin. Signs are counted likewise. A percentage is null where the mean size is within the margin. Agreement between methods doesn't show that they're right.", "quantities": [{"quantity": "the top above the free molecule, in eV", "methods_and_checks": ["Plane-wave PAW DFT. rev-vdW-DF2 made the structures and vibrations, from starts that learned potentials proposed, and r²SCAN+rVV10, optB88-vdW and RPBE are single points on those structures. optB88-vdW is close kin to rev-vdW-DF2, so their agreement shows little. RPBE has no dispersion, so it binds large fragments too weakly, to the slab and to each other. A star marks what is adsorbed. Energies are electronic, with no zero-point energy unless they say so. PET-MAD ran with D3 dispersion. A covered cell keeps its whole layer, and no barrier to getting through that is counted. Against 15 barriers of small molecules on Ru, Rh, Ir and NiAl, derived from measurements (three are those of functionals that match molecular beams, one of them RPBE), the mean absolute error was 0.41 eV (46% of the mean size) in rev-vdW-DF2, 0.50 (55%) in r²SCAN+rVV10, 0.35 (39%) in optB88-vdW and 0.16 (18%) in RPBE. On average rev-vdW-DF2 put the 7 from the gas 0.56 eV (77%) too low, the 5 splittings on the surface 0.29 eV (31%) too low and the 3 recombinations 0.28 eV (22%) too high. In rev-vdW-DF2, 29 differences between them of over 0.2 eV (0.87 on average) were 58% off, and 86% had the right sign. So rev-vdW-DF2 missed our pass mark (0.2 eV and 25%, with differences under 50% off and 85% right in sign). RPBE met it. Trends between faces are barely tested. No measured case had a halogen, a precursor or a large ligand, or was on Mo or a silicide. That check is of clean faces. Among spectators only two values were checked, water's binding among O on Ru and CO's barrier to burning among O on Rh (with 0.44 of a layer, against the measured 0.5), and the mean absolute error was 0.18 eV (20% of the mean size) in rev-vdW-DF2, 0.33 (37%) in r²SCAN+rVV10, 0.18 (21%) in optB88-vdW and 0.27 (30%) in RPBE. These are too few for a pass."], "members": [{"member": "none", "rev-vdW-DF2": -1.87, "r²SCAN+rVV10": -2.22, "optB88-vdW": -1.66, "RPBE": -0.12}, {"member": "N(CH3)2*, 3 in the cell, or 2.9 a nm²", "note": "Its own record lists doubts.", "rev-vdW-DF2": -1.09, "r²SCAN+rVV10": -1.42, "optB88-vdW": -1.12, "RPBE": 0.82}, {"member": "Cl*, 4 in the cell, or 3.8 a nm²", "note": "In DFT a rough band between a minimum of the reactants and one of the products showed no saddle above both, so the top is the highest minimum on it. Its own record lists doubts. ", "rev-vdW-DF2": -1.04, "r²SCAN+rVV10": -1.52, "optB88-vdW": -1.04, "RPBE": 1.11}, {"member": "I*, 5 in the cell, or 4.8 a nm²", "note": "Its own record lists doubts.", "rev-vdW-DF2": -0.08, "r²SCAN+rVV10": -0.39, "optB88-vdW": -0.2, "RPBE": 1.82}, {"member": "CH3*, 6 in the cell, or 5.7 a nm²", "note": "Its own record lists doubts. ", "rev-vdW-DF2": -0.04, "r²SCAN+rVV10": -0.3, "optB88-vdW": -0.25, "RPBE": 1.58}, {"member": "H*, 8 in the cell, or 7.6 a nm²", "note": "Its own record lists doubts. ", "rev-vdW-DF2": -0.62, "r²SCAN+rVV10": -0.92, "optB88-vdW": -0.63, "RPBE": 0.73}, {"member": "Si*, 14 in the cell, or 13.4 a nm²", "note": "Its own record lists doubts.", "rev-vdW-DF2": -1.0, "r²SCAN+rVV10": -1.39, "optB88-vdW": -1.13, "RPBE": 0.66}, {"member": "Si*, 16 in the cell, or 15.3 a nm²", "note": "Its own record lists doubts.", "rev-vdW-DF2": -0.22, "r²SCAN+rVV10": -0.48, "optB88-vdW": -0.33, "RPBE": 1.51}, {"member": "Ni*, 24 in the cell, or 22.9 a nm²", "note": "Its own record lists doubts.", "rev-vdW-DF2": -2.93, "r²SCAN+rVV10": -3.08, "optB88-vdW": -2.8, "RPBE": -0.7}], "agreement": {"margin": 0.05, "all methods but RPBE": {"on_each_member's_sign": {"agree": 8, "disagree": 0, "too_close_to_tell": 1}, "on_each_pair's_order": {"agree": 32, "disagree": 2, "too_close_to_tell": 2}}, "all methods": {"on_each_member's_sign": {"agree": 2, "disagree": 7}, "on_each_pair's_order": {"agree": 30, "disagree": 6}}, "r²SCAN+rVV10 against rev-vdW-DF2": {"on_each_member's_sign": {"agree": 8, "disagree": 0, "too_close_to_tell": 1}, "on_each_pair's_order": {"agree": 32, "disagree": 0, "too_close_to_tell": 4}, "mean_difference": -0.314, "mean_absolute_difference_as_percent_of_the_mean_size": 31.8, "mean_absolute_difference_in_changes_between_members_as_percent_of_their_mean_size": 10.1}, "optB88-vdW against rev-vdW-DF2": {"on_each_member's_sign": {"agree": 8, "disagree": 0, "too_close_to_tell": 1}, "on_each_pair's_order": {"agree": 32, "disagree": 0, "too_close_to_tell": 4}, "mean_difference": -0.03, "mean_absolute_difference_as_percent_of_the_mean_size": 10.7, "mean_absolute_difference_in_changes_between_members_as_percent_of_their_mean_size": 14.7}, "RPBE against rev-vdW-DF2": {"on_each_member's_sign": {"agree": 2, "disagree": 6, "too_close_to_tell": 1}, "on_each_pair's_order": {"agree": 30, "disagree": 3, "too_close_to_tell": 3}, "mean_difference": 1.81, "mean_absolute_difference_as_percent_of_the_mean_size": 183.4, "mean_absolute_difference_in_changes_between_members_as_percent_of_their_mean_size": 30.3}}}]}